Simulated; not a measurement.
{"formula": "Sr2VO(AsO4)2", "space_group": "Cc", "property": "surface energy and band edges", "of": {"face": "(1 1 -1)", "terminations": ["O, with O at 1.12 Å, OAs at 1.42 Å, Sr at 1.70 Å and O at 2.19 Å beneath it as cut", "O, with O at 1.18 Å, OAs at 1.44 Å, Sr at 1.67 Å and O at 2.15 Å beneath it as cut"]}, "method": {"name": "r²SCAN+U (U = 1 eV on V) on a slab", "program": "dft"}, "notes": ["The cut isn't flat, but goes round some atoms.", "The slab's two sides differ, so its energy and stress are their means, and any pair of numbers is in the order of the terminations.", "In the slab, the orbitals that have a U started from the crystal's own filling. The free atoms were slightly shaken. The outer ions' other fillings weren't searched, and one may lie lower.", "The slab is bare and stoichiometric. A learned potential (PET-OMat) chose its cut and starting positions, from which r²SCAN+U relaxed it, with its middle held.", "The remaining notes are on the crystal's structure and ground state.", "r²SCAN+U can choose the wrong magnetic order, or give one to a crystal that really has none.", "A U can give moments to a compound with one d electron that really has none, as it does the metal SrVO₃, and VO₂, whose ions really pair."], "caution": "Some of these results are doubtful; see the notes after them.", "values": {"mean_surface_energy_J_per_m2": null, "ionisation_energy_eV": null, "electron_affinity_eV": null}, "structure": {"cell": {"a": 7.52, "b": 16.302, "c": 6.883, "beta": 120.27}, "sites": [["Sr", "4a", 0, 0.0447, 0], ["Sr", "4a", 0.0018, 0.3756, 0.4964], ["V", "4a", 0.2239, 0.2447, 0.2221], ["As", "4a", 0.0022, 0.4224, 0], ["As", "4a", 0.002, 0.1623, 0.5014], ["O", "4a", 0.1134, 0.1023, 0.7305], ["O", "4a", 0.1415, 0.3606, 0.2302], ["O", "4a", 0.172, 0.2258, 0.48], ["O", "4a", 0.1715, 0.4812, 0.9773], ["O", "4a", 0.3292, 0.0219, 0.5242], ["O", "4a", 0.3383, 0.2702, 0.0203], ["O", "4a", 0.37, 0.1386, 0.2675], ["O", "4a", 0.3865, 0.3983, 0.774], ["O", "4a", 0.5036, 0.2871, 0.5095]], "relaxed_in": "r²SCAN+U (U = 1 eV on V)", "starting_structure": "a calculated one from the Materials Project", "slab": {"atoms": 56, "thickness_A": 11.6, "surface_cell": {"a": 7.19, "b": 8.98, "gamma": 103.6}}}, "ground_state": {"method": "r²SCAN+U", "program": "dft", "energy_above_hull_meV_per_atom": 0, "magnetic_order": "ferromagnetic", "kind_of_order_is_decided_in_this_method": false}, "notes_on_the_results": {"notes": ["Those differ slightly, which adds to the error of any difference between the runs, and can by itself fail a check.", "The slab, or the cell that it's set against, may not have kept the crystal's state of spins and orbitals. So its figures are unreliable, and none is given as a value.", "The cut breaks 15.9 Sr–O (2.53 to 2.79 Å) and 3.2 V–O (2.01 to 2.02 Å) bonds per nm², besides 1.6 Sr–O (3.28 Å) contacts, for the two new faces together.", "The remaining notes are on the crystal's structure and ground state.", "The magnetic order is undecided, since the lowest states are too close to rank with confidence.", "The gap depends on the order: in r²SCAN+U and on the same k-points, another state, with opposed spins and no net moment, has a gap that is 0.09 eV wider."], "on_the_method": {"known_error": "None applies, since it gives no value."}}, "run_times": {"this_property": ["The learned potential PET-OMat, first guess at the structure, which DFT may not use (28 atoms): 15 s on 4 vCPUs (AMD EPYC).", "The learned potential PET-OMat, screening and relaxations of candidate slabs, 5 runs: from 89 s (at most 96 atoms, 1 face) to 8.1 min (at most 200 atoms, 7 faces) on 16 vCPUs, summing to 21 min.", "r²SCAN+U single point, 21 runs (spin-polarised): from 9 s (28 atoms, 3×3×3 k-mesh) to 13 min (84 atoms, 56 k-points, cell with vacuum) on 16 vCPUs, summing to 1.7 h.", "r²SCAN+U single point (168 atoms, 32 k-points, spin-polarised, cell with vacuum): 26 min on 32 vCPUs (Intel Xeon).", "r²SCAN+U relaxation in a fixed cell, 9 runs (spin-polarised): from 37 s (28 atoms, 45 k-points, 7 steps) to 54 min (168 atoms, 8 k-points, cell with vacuum, 7 steps) on 16 vCPUs, summing to 74 min.", "r²SCAN+U single point with band energies, 3 runs (spin-polarised): from 11 s (28 atoms, 3×3×3 k-mesh, bands at 1 k-point) to 9.0 min (168 atoms, 8 k-points, bands at 17 k-points, cell with vacuum) on 16 vCPUs, summing to 12 min.", "HSE06 single point with band energies (28 atoms, 3×3×3 k-mesh, bands at 2 k-points, spin-polarised): 61 s on 16 vCPUs (AMD EPYC).", "HSE06 single point (112 atoms, 3 k-points, spin-polarised, cell with vacuum): 4.4 h on 32 vCPUs (Intel Xeon).", "HSE06 single point (56 atoms, 4 k-points, spin-polarised, cell with vacuum): 49 min on 16 vCPUs (Intel Xeon).", "r²SCAN+U single point (84 atoms, 56 k-points, spin-polarised, cell with vacuum): 34 min on 32 vCPUs (Intel Xeon).", "Together these used 241 vCPU-hours.", "These runs were for 5 cuts of its faces together."]}}